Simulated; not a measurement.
{"material": "amorphous SiO₂/largely crystalline HfO₂ with an oxide layer of 75% Lu and 25% Dy", "family": "dipole layers between amorphous silica and largely crystalline hafnia", "design": {"dopant": "Dy", "codopant": "Lu", "share": 75}, "added_cations_1e14_per_cm2": {"Dy": 1.81, "Lu": 5.44}, "method": "Learned potentials made this structure. NEP89 quenched the two films, and PET-MAD relaxed them, and then, with every mass set to 25 u, melted the middle of the stack at 5000 K, held it at 3200 K for 4.5 ps, cooled it to 1400 K in 9 ps and then to 100 K, and relaxed it. r²SCAN in our DFT code at 500 eV (PAW, Γ point, dipole correction) then relaxed it for up to 12 steps, towards 0.12 eV/Å. Atoms tagged 0 stayed where the potentials put them, and those tagged 2 moved as one body. The undoped stacks' and crystalline oxides' values were calculated beforehand in our DFT code, with the same PAW files. A threshold shift is the vacuum step of a blank, which is the same stack with a layer of HfO₂, less this stack's. The learned potential is poor for open 4f shells, so it melted Y in place of Dy, and only the DFT relaxation tells the two apart. There Dy is trivalent, with its 4f electrons held in the core, so their levels are left out of the gap.", "check_against_measurements": "This method missed its check: for six elements, differences between mean shifts were 0.32 V off, where 0.25 was allowed and predicting no change gives 0.44. That supports a large change's direction, and not its size. The other quantities are unchecked. Measured with Dy alone, in other stacks: about −0.25 V from a 1 nm cap, of which an unknown share reached the interface (Van Elshocht et al., Journal of Vacuum Science and Technology B 27, 209, 2009). No measured shift was compared for Lu.", "limits": "There is no silicon channel, gate metal or fixed charge, and the layer was put at the interface by hand. The potentials have no explicit long-range electrostatics. PET-MAD's energies favour large dipoles more than r²SCAN's do, so it probably exaggerates differences between layers. The slab's free faces can set its gap. The melt's height is fixed by an assumed volume for each oxide, which the added thickness mostly repeats.", "note": "This is one small glass. Its step scatters from glass to glass by 0.6 to 1.2 V, depending on the layer, so only the mean of many is a prediction. A state's shares are as our DFT code divides it among the atoms, and another division would give other shares.", "caution": "Some of these results are doubtful; see the notes after them.", "zero_of_the_shifts": "The blank only adds HfO₂ to HfO₂, which should shift nothing, yet its vacuum step lies 0.26 ± 0.05 V from that of the stack with no layer, for an unknown cause. So the zero of these shifts is unsure by about that much, and those from the blank were mostly more negative than the measured ones.", "threshold_shift_of_all_cells_V": {"mean": -0.384, "standard_error": 0.072, "cells": 127, "mean_from_the_stack_with_no_layer": -0.117}, "r2SCAN": {"vacuum_step_hafnia_less_silica_eV": -0.856, "slab_gap_eV": 4.265, "highest_filled_state_shares": {"Si": 0.01, "O": 0.92, "Hf": 0.01, "Dy": 0.01, "Lu": 0.06}, "lowest_empty_state_shares": {"Si": 0.0, "O": 0.4, "Hf": 0.6, "Dy": 0.0, "Lu": 0.0}, "threshold_shift_V": -1.076, "largest_force_left_eV_per_angstrom": 0.221, "dopants": {"Dy": {"effective_coordination_number": 4.75, "oxygen_bond_angstrom": 2.241, "share_of_its_oxygens_on_Si": 0.12, "share_of_its_oxygens_on_Hf": 0.62}, "Lu": {"effective_coordination_number": 5.16, "oxygen_bond_angstrom": 2.196, "share_of_its_oxygens_on_Si": 0.71, "share_of_its_oxygens_on_Hf": 0.29}}, "Si_O_Si_bridges": 40, "oxygens_on_one_Si": 17, "O_O_bonds": 0}, "structure_from_the_learned_potentials": {"cell_angstrom": [10.5, 10.5, 29.0], "elements": "Si O O O O Si Si O O O Si O Si O O Si Si O Si Si O O O O O O O Si O O Si O O O O O O O Si O Si Si O O Si O Si O O O O Si O O O O Si O O O Si O O Si O O Si O O Si Si Si O Hf Hf O O O O O O O O Hf O Hf O O O O O Hf O Hf O Hf O O O O O Hf Hf O O Hf Hf O O O O O Hf Hf O O O O Hf Hf O O O O Hf Hf O O O O Hf Hf O O Hf Hf O Hf Hf O O O Hf O Dy Lu Dy O O O O O O O O O Lu Lu Lu O O Lu O Lu", "tags": "00000101101101110010101010110010110000110110010101101101111000011010010022122212111111222121212112212111221211122211112212211211122222211221221111111111111111111111", "positions_angstrom": [[2.89, 8.423, 5.823], [7.888, 6.806, 6.171], [8.286, 2.009, 7.15], [9.665, 8.575, 5.675], [4.387, 8.602, 5.248], [9.068, 1.779, 12.809], [6.776, 9.222, 8.704], [4.218, 3.371, 9.826], [9.936, 3.056, 13.313], [8.072, 8.752, 7.841], [0.721, 9.997, 13.373], [2.598, 6.848, 15.306], [1.938, 3.24, 6.89], [5.771, 9.716, 9.995], [7.269, 4.59, 13.331], [0.39, 8.531, 10.73], [1.843, 8.073, 8.364], [3.144, 2.26, 6.41], [8.096, 5.756, 12.521], [1.388, 6.0, 6.365], [6.155, 1.883, 10.567], [4.971, 0.527, 5.658], [0.725, 8.643, 12.348], [1.742, 9.541, 5.466], [9.794, 7.455, 10.239], [8.966, 5.626, 8.359], [8.161, 5.568, 10.898], [9.982, 9.213, 16.067], [0.643, 9.047, 7.823], [0.4, 2.81, 6.586], [9.49, 0.738, 9.936], [2.182, 4.626, 6.127], [3.043, 0.198, 15.806], [6.952, 3.504, 17.902], [7.006, 9.18, 5.413], [5.868, 2.868, 6.102], [1.496, 6.551, 7.896], [10.315, 5.756, 6.067], [3.112, 1.1, 14.447], [7.151, 7.658, 9.649], [8.16, 8.385, 6.246], [6.67, 0.362, 10.765], [7.589, 1.809, 13.441], [10.125, 0.452, 6.195], [8.85, 5.644, 6.736], [9.094, 1.748, 11.133], [0.329, 9.528, 6.285], [1.809, 8.256, 9.966], [4.987, 1.571, 8.162], [7.914, 0.133, 9.598], [1.851, 5.69, 12.675], [9.874, 1.693, 7.167], [10.359, 10.019, 10.464], [6.838, 10.233, 12.208], [2.157, 7.042, 5.388], [7.215, 7.074, 12.883], [8.476, 6.611, 9.679], [2.842, 5.363, 10.329], [9.513, 5.794, 13.295], [5.635, 9.435, 7.578], [4.702, 1.822, 6.569], [6.578, 3.609, 8.464], [3.113, 8.473, 7.44], [3.29, 5.61, 11.895], [7.967, 5.713, 15.79], [1.97, 3.516, 8.475], [2.633, 3.783, 9.938], [10.328, 1.296, 8.652], [8.047, 4.34, 6.272], [5.495, 2.654, 9.26], [7.188, 3.207, 6.994], [5.518, 9.542, 5.964], [3.581, 2.068, 21.925], [0.08, 0.598, 23.318], [8.986, 6.586, 17.357], [7.076, 2.067, 21.929], [5.326, 4.555, 23.694], [5.332, 6.996, 23.745], [5.382, 8.572, 20.12], [5.332, 9.804, 23.691], [0.386, 2.608, 18.073], [4.947, 4.458, 15.032], [10.268, 6.447, 19.161], [3.58, 9.741, 19.57], [2.357, 2.488, 14.972], [3.581, 4.179, 19.454], [0.078, 4.595, 21.737], [0.075, 7.319, 21.932], [0.086, 9.846, 21.733], [5.014, 5.646, 19.353], [1.833, 9.802, 23.689], [5.551, 7.365, 18.359], [3.578, 4.596, 21.739], [5.608, 1.947, 17.897], [0.079, 2.07, 21.931], [6.911, 4.591, 19.608], [0.251, 0.165, 16.612], [3.579, 7.316, 21.935], [8.827, 4.555, 23.693], [9.707, 4.714, 17.363], [7.083, 7.315, 21.926], [1.681, 1.327, 17.106], [9.325, 4.338, 14.987], [7.406, 6.274, 18.639], [1.833, 1.743, 23.741], [3.582, 0.597, 23.316], [8.836, 2.572, 17.797], [8.825, 6.999, 23.752], [9.887, 8.694, 17.736], [2.374, 0.517, 18.692], [8.873, 3.695, 19.781], [3.585, 9.841, 21.734], [7.079, 5.849, 23.322], [8.827, 3.185, 22.22], [5.929, 1.066, 16.247], [5.225, 0.48, 19.233], [2.178, 5.085, 18.235], [8.56, 9.68, 15.47], [7.078, 0.6, 23.32], [8.828, 8.435, 22.217], [8.703, 8.768, 20.161], [1.826, 4.551, 23.693], [8.833, 9.808, 23.685], [6.918, 8.768, 17.949], [0.383, 4.452, 19.191], [1.828, 8.432, 22.217], [0.8, 4.742, 15.03], [1.849, 3.421, 20.158], [3.881, 4.2, 12.524], [5.327, 1.748, 23.747], [5.328, 3.187, 22.22], [5.332, 8.433, 22.218], [1.823, 6.994, 23.747], [7.079, 9.845, 21.736], [0.074, 5.847, 23.323], [7.056, 9.909, 19.516], [1.923, 8.553, 20.099], [1.83, 3.185, 22.217], [3.576, 5.847, 23.325], [8.826, 2.641, 15.86], [8.827, 1.748, 23.747], [7.08, 4.593, 21.738], [0.026, 8.354, 19.544], [5.378, 3.22, 20.052], [2.975, 4.824, 16.059], [6.856, 0.037, 14.639], [3.818, 8.52, 15.782], [5.132, 6.822, 16.502], [4.544, 1.329, 13.782], [4.243, 6.87, 12.117], [1.784, 3.016, 11.052], [9.928, 0.416, 13.161], [2.091, 0.381, 13.32], [5.464, 8.714, 14.267], [7.769, 1.064, 18.601], [0.689, 9.152, 14.746], [5.547, 3.208, 13.455], [0.8, 6.874, 14.158], [5.734, 8.305, 12.132], [9.958, 7.455, 15.793], [3.832, 3.003, 17.752], [6.188, 6.19, 14.785], [3.873, 8.569, 17.987], [1.543, 3.577, 13.058]]}, "structure_after_r2SCAN": {"cell_angstrom": [10.5, 10.5, 29.0], "elements": "Si O O O O Si Si O O O Si O Si O O Si Si O Si Si O O O O O O O Si O O Si O O O O O O O Si O Si Si O O Si O Si O O O O Si O O O O Si O O O Si O O Si O O Si O O Si Si Si O Hf Hf O O O O O O O O Hf O Hf O O O O O Hf O Hf O Hf O O O O O Hf Hf O O Hf Hf O O O O O Hf Hf O O O O Hf Hf O O O O Hf Hf O O O O Hf Hf O O Hf Hf O Hf Hf O O O Hf O Dy Lu Dy O O O O O O O O O Lu Lu Lu O O Lu O Lu", "tags": "00000101101101110010101010110010110000110110010101101101111000011010010022122212111111222121212112212111221211122211112212211211122222211221221111111111111111111111", "positions_angstrom": [[2.89, 8.423, 5.823], [7.888, 6.806, 6.171], [8.286, 2.009, 7.15], [9.665, 8.575, 5.675], [4.387, 8.602, 5.248], [9.122, 1.865, 12.772], [6.776, 9.222, 8.704], [4.218, 3.367, 9.819], [10.026, 3.109, 13.249], [8.072, 8.752, 7.841], [0.749, 10.078, 13.284], [2.704, 7.067, 15.115], [1.938, 3.24, 6.89], [5.796, 9.757, 9.972], [7.29, 4.603, 13.147], [0.393, 8.554, 10.715], [1.843, 8.073, 8.364], [3.144, 2.26, 6.41], [8.252, 5.706, 12.437], [1.388, 6.0, 6.365], [6.164, 1.907, 10.561], [4.971, 0.527, 5.658], [0.701, 8.671, 12.335], [1.742, 9.541, 5.466], [9.801, 7.494, 10.197], [8.966, 5.626, 8.359], [8.292, 5.505, 10.822], [10.078, 9.386, 15.964], [0.643, 9.047, 7.823], [0.4, 2.81, 6.586], [9.499, 0.763, 9.932], [2.182, 4.626, 6.127], [3.085, 0.15, 15.534], [7.265, 3.0, 17.636], [7.006, 9.18, 5.413], [5.868, 2.868, 6.102], [1.496, 6.551, 7.896], [10.315, 5.756, 6.067], [3.173, 1.1, 14.196], [7.162, 7.662, 9.676], [8.16, 8.385, 6.246], [6.72, 0.401, 10.725], [7.621, 1.855, 13.351], [10.125, 0.452, 6.195], [8.85, 5.644, 6.736], [9.099, 1.804, 11.09], [0.329, 9.528, 6.285], [1.816, 8.28, 9.962], [4.987, 1.571, 8.162], [7.932, 0.173, 9.545], [1.923, 5.875, 12.53], [9.874, 1.693, 7.167], [10.358, 10.04, 10.456], [6.973, 10.211, 12.118], [2.157, 7.042, 5.388], [7.453, 7.084, 12.744], [8.513, 6.612, 9.66], [2.889, 5.413, 10.197], [9.645, 5.735, 13.248], [5.635, 9.435, 7.578], [4.702, 1.822, 6.569], [6.578, 3.609, 8.464], [3.113, 8.473, 7.44], [3.346, 5.707, 11.755], [8.072, 5.732, 15.696], [1.97, 3.516, 8.475], [2.643, 3.82, 9.914], [10.328, 1.296, 8.652], [8.047, 4.34, 6.272], [5.491, 2.662, 9.252], [7.188, 3.207, 6.994], [5.518, 9.542, 5.964], [3.884, 1.714, 21.614], [0.384, 0.243, 23.007], [9.068, 6.699, 17.257], [7.38, 1.713, 21.618], [5.629, 4.201, 23.383], [5.635, 6.642, 23.434], [5.688, 8.197, 19.806], [5.636, 9.45, 23.38], [0.724, 2.656, 17.72], [5.09, 4.402, 14.854], [10.586, 6.433, 18.815], [3.849, 9.494, 19.301], [2.47, 2.48, 14.738], [3.802, 3.853, 19.184], [0.381, 4.241, 21.426], [0.378, 6.965, 21.621], [0.389, 9.492, 21.422], [5.252, 5.261, 18.994], [2.136, 9.447, 23.377], [5.782, 6.981, 18.116], [3.881, 4.242, 21.428], [5.798, 1.609, 17.73], [0.382, 1.716, 21.62], [7.243, 4.151, 19.279], [0.185, 0.492, 16.538], [3.882, 6.962, 21.624], [9.13, 4.201, 23.382], [9.912, 4.762, 17.125], [7.386, 6.96, 21.615], [2.018, 1.297, 16.957], [9.526, 4.388, 15.051], [7.622, 5.898, 18.512], [2.136, 1.389, 23.43], [3.885, 0.243, 23.005], [9.255, 2.054, 17.472], [9.128, 6.645, 23.441], [10.276, 8.858, 17.567], [2.487, 0.154, 18.453], [9.196, 3.341, 19.462], [3.888, 9.487, 21.423], [7.382, 5.495, 23.01], [9.13, 2.831, 21.909], [5.893, 0.573, 16.137], [5.555, 0.142, 19.067], [2.494, 4.912, 17.999], [8.638, 9.838, 15.421], [7.381, 0.245, 23.009], [9.132, 8.081, 21.906], [9.001, 8.396, 19.864], [2.13, 4.197, 23.382], [9.136, 9.454, 23.374], [7.38, 8.217, 17.646], [0.601, 4.373, 18.87], [2.131, 8.078, 21.906], [1.032, 4.864, 14.916], [2.05, 3.19, 19.861], [3.898, 4.302, 12.417], [5.63, 1.394, 23.436], [5.631, 2.833, 21.908], [5.635, 8.079, 21.907], [2.126, 6.64, 23.436], [7.383, 9.491, 21.425], [0.377, 5.493, 23.012], [7.379, 9.502, 19.222], [2.304, 8.188, 19.827], [2.133, 2.831, 21.906], [3.879, 5.493, 23.013], [9.019, 2.598, 15.653], [9.13, 1.394, 23.436], [7.383, 4.238, 21.427], [0.402, 8.323, 19.298], [5.632, 2.865, 19.744], [3.212, 5.086, 15.84], [6.954, -0.026, 14.427], [4.092, 8.592, 15.592], [5.124, 6.594, 16.273], [4.635, 1.283, 13.574], [4.38, 6.913, 11.897], [1.782, 3.086, 11.027], [9.94, 0.469, 13.093], [2.135, 0.396, 13.084], [5.702, 8.578, 14.1], [8.157, 0.598, 18.368], [0.764, 9.338, 14.716], [5.594, 3.216, 13.241], [0.856, 6.988, 14.072], [5.956, 8.23, 11.916], [9.946, 7.59, 15.651], [3.929, 2.493, 17.594], [6.354, 6.164, 14.59], [4.236, 8.4, 17.738], [1.604, 3.73, 13.016]]}, "notes_on_the_results": {"known_limit": "Where our DFT code holds a lanthanide's 4f shell in the core, it uses pslibrary's PAW files with an added f projector. That projector was set by agreement with VASP, so a repeat in VASP isn't wholly independent. "}, "run_times": ["melt and quench of 2 cells with the learned potential PET-MAD, 64 runs (164 atoms): 2,667 to 5,602 s each on 4 vCPUs (AMD EPYC, Intel Xeon).", "r²SCAN relaxation in our DFT code, 127 runs (164 atoms): 112 to 2,844 s each on 16 vCPUs (AMD EPYC, Intel Xeon).", "HSE06 single point in our DFT code, 4 runs (164 atoms): 563 to 2,771 s each on 16 vCPUs (AMD EPYC, Intel Xeon)."]}